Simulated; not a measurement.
{"formula": "Sr3MoN4", "space_group": "C2/c", "property": "infrared spectrum", "method": {"name": "r²SCAN, from the harmonic vibrations at Γ and the Born charges", "program": "dft", "known_error": "In our tests of r²SCAN on 200 measured infrared and Raman lines of 41 crystals, half of the frequencies were within 1.6% and nine in ten within 7%, soft ones worst, but no intensity was compared with a measurement."}, "notes": ["By symmetry, the optical modes are 35Ag + 37Bg, seen in Raman spectra alone; and 34Au + 35Bu, seen in infrared spectra alone.", "Only a few kinds of bond are examined in naming a mode's motion, so it may also stretch others.", "The lines are at their harmonic, transverse frequencies. Stability away from Γ wasn't calculated. Intensities are areas, averaged over directions and for a mole of the formula as it's written. A relative one has the largest as 100, and is null where symmetry forbids the line. Brackets give the direction of the field that is absorbed. Only the main shares of the kinetic energy are given.", "The remaining notes are on the crystal's structure and ground state.", "The gap in r²SCAN is typically 20 to 30% too narrow, by our tests."], "caution": "Some of these results are doubtful; see the notes after them.", "structure": {"cell": {"a": 17.855, "b": 10.307, "c": 9.899, "beta": 98}, "sites": [["Sr", "4e", 0, 0.0136, 0.25], ["Sr", "8f", 0.0219, 0.3392, 0.588], ["Sr", "8f", 0.1537, 0.2344, 0.0998], ["Sr", "8f", 0.1773, 0.1279, 0.4542], ["Sr", "8f", 0.1859, 0.4651, 0.7983], ["Mo", "4e", 0, 0.3346, 0.25], ["Mo", "8f", 0.1758, 0.1479, 0.7882], ["N", "8f", 0.0505, 0.2224, 0.3776], ["N", "8f", 0.065, 0.4335, 0.1568], ["N", "8f", 0.0978, 0.2536, 0.8359], ["N", "8f", 0.1396, 0.0023, 0.6921], ["N", "8f", 0.2348, 0.2468, 0.684], ["N", "8f", 0.2396, 0.0947, 0.9432]], "relaxed_in": "r²SCAN", "starting_structure": "a measured one from the Crystallography Open Database"}, "values": {"infrared_active_lines": 69, "strongest_line_cm-1": 707, "its_intensity_km_per_mol": 1207, "total_intensity_km_per_mol": 7386, "highest_polar_longitudinal_frequency_cm-1": 871, "lines": [{"frequency_cm-1": 62, "symmetry": "Bg", "relative_intensity": null, "raman_active": true, "kinetic_energy": "Sr 75%"}, {"frequency_cm-1": 64, "symmetry": "Bu (⊥ b)", "relative_intensity": 0, "raman_active": false, "kinetic_energy": "Sr 70%, N 18%"}, {"frequency_cm-1": 65, "symmetry": "Au (∥ b)", "relative_intensity": 0, "raman_active": false, "kinetic_energy": "Sr 75%"}, {"frequency_cm-1": 69, "symmetry": "Bu (⊥ b)", "relative_intensity": 0, "raman_active": false, "kinetic_energy": "Sr 90%"}, {"frequency_cm-1": 70, "symmetry": "Au (∥ b)", "relative_intensity": 0, "raman_active": false, "kinetic_energy": "Sr 89%"}, {"frequency_cm-1": 70, "symmetry": "Bg", "relative_intensity": null, "raman_active": true, "kinetic_energy": "Sr 81%"}, {"frequency_cm-1": 73, "symmetry": "Ag", "relative_intensity": null, "raman_active": true, "kinetic_energy": "Sr 83%"}, {"frequency_cm-1": 74, "symmetry": "Bg", "relative_intensity": null, "raman_active": true, "kinetic_energy": "Sr 69%, Mo 18%"}, {"frequency_cm-1": 76, "symmetry": "Ag", "relative_intensity": null, "raman_active": true, "kinetic_energy": "Sr 69%, Mo 19%"}, {"frequency_cm-1": 77, "symmetry": "Bu (⊥ b)", "relative_intensity": 1, "raman_active": false, "kinetic_energy": "Sr 91%"}, {"frequency_cm-1": 81, "symmetry": "Bg", "relative_intensity": null, "raman_active": true, "kinetic_energy": "Sr 81%"}, {"frequency_cm-1": 83, "symmetry": "Ag", "relative_intensity": null, "raman_active": true, "kinetic_energy": "Sr 85%"}, {"frequency_cm-1": 90, "symmetry": "Au (∥ b)", "relative_intensity": 0, "raman_active": false, "kinetic_energy": "Sr 67%, Mo 22%"}, {"frequency_cm-1": 90, "symmetry": "Bg", "relative_intensity": null, "raman_active": true, "kinetic_energy": "Sr 85%"}, {"frequency_cm-1": 91, "symmetry": "Bu (⊥ b)", "relative_intensity": 4, "raman_active": false, "kinetic_energy": "Sr 81%"}, {"frequency_cm-1": 94, "symmetry": "Ag", "relative_intensity": null, "raman_active": true, "kinetic_energy": "Sr 77%, Mo 17%"}, {"frequency_cm-1": 95, "symmetry": "Au (∥ b)", "relative_intensity": 0, "raman_active": false, "kinetic_energy": "Sr 82%"}, {"frequency_cm-1": 95, "symmetry": "Bu (⊥ b)", "relative_intensity": 0, "raman_active": false, "kinetic_energy": "Sr 81%"}, {"frequency_cm-1": 99, "symmetry": "Ag", "relative_intensity": null, "raman_active": true, "kinetic_energy": "Sr 77%, Mo 16%"}, {"frequency_cm-1": 102, "symmetry": "Au (∥ b)", "relative_intensity": 0, "raman_active": false, "kinetic_energy": "Sr 84%"}, {"frequency_cm-1": 105, "symmetry": "Bg", "relative_intensity": null, "raman_active": true, "kinetic_energy": "Sr 82%"}, {"frequency_cm-1": 106, "symmetry": "Ag", "relative_intensity": null, "raman_active": true, "kinetic_energy": "Sr 76%, N 16%"}, {"frequency_cm-1": 108, "symmetry": "Bu (⊥ b)", "relative_intensity": 0, "raman_active": false, "kinetic_energy": "Sr 76%"}, {"frequency_cm-1": 111, "symmetry": "Au (∥ b)", "relative_intensity": 0, "raman_active": false, "kinetic_energy": "Sr 92%"}, {"frequency_cm-1": 112, "symmetry": "Bg", "relative_intensity": null, "raman_active": true, "kinetic_energy": "Sr 74%, Mo 16%"}, {"frequency_cm-1": 114, "symmetry": "Bg", "relative_intensity": null, "raman_active": true, "kinetic_energy": "Sr 74%, Mo 16%"}, {"frequency_cm-1": 116, "symmetry": "Bu (⊥ b)", "relative_intensity": 0, "raman_active": false, "kinetic_energy": "Sr 90%"}, {"frequency_cm-1": 121, "symmetry": "Au (∥ b)", "relative_intensity": 0, "raman_active": false, "kinetic_energy": "Sr 87%"}, {"frequency_cm-1": 125, "symmetry": "Ag", "relative_intensity": null, "raman_active": true, "kinetic_energy": "Sr 86%"}, {"frequency_cm-1": 128, "symmetry": "Bu (⊥ b)", "relative_intensity": 0, "raman_active": false, "kinetic_energy": "Sr 78%"}, {"frequency_cm-1": 128, "symmetry": "Bg", "relative_intensity": null, "raman_active": true, "kinetic_energy": "Sr 80%"}, {"frequency_cm-1": 132, "symmetry": "Ag", "relative_intensity": null, "raman_active": true, "kinetic_energy": "Sr 68%, Mo 23%"}, {"frequency_cm-1": 132, "symmetry": "Bg", "relative_intensity": null, "raman_active": true, "kinetic_energy": "Sr 82%"}, {"frequency_cm-1": 134, "symmetry": "Bu (⊥ b)", "relative_intensity": 2, "raman_active": false, "kinetic_energy": "Sr 73%, N 21%"}, {"frequency_cm-1": 138, "symmetry": "Au (∥ b)", "relative_intensity": 0, "raman_active": false, "kinetic_energy": "Sr 74%, N 22%"}, {"frequency_cm-1": 139, "symmetry": "Bg", "relative_intensity": null, "raman_active": true, "kinetic_energy": "Sr 83%"}, {"frequency_cm-1": 139, "symmetry": "Ag", "relative_intensity": null, "raman_active": true, "kinetic_energy": "Sr 90%"}, {"frequency_cm-1": 143, "symmetry": "Ag", "relative_intensity": null, "raman_active": true, "kinetic_energy": "Sr 75%"}, {"frequency_cm-1": 145, "symmetry": "Bu (⊥ b)", "relative_intensity": 2, "raman_active": false, "kinetic_energy": "Sr 74%, Mo 18%"}, {"frequency_cm-1": 145, "symmetry": "Bg", "relative_intensity": null, "raman_active": true, "kinetic_energy": "Sr 70%, N 18%"}, {"frequency_cm-1": 145, "symmetry": "Au (∥ b)", "relative_intensity": 3, "raman_active": false, "kinetic_energy": "Sr 91%"}, {"frequency_cm-1": 149, "symmetry": "Bg", "relative_intensity": null, "raman_active": true, "kinetic_energy": "Sr 87%"}, {"frequency_cm-1": 152, "symmetry": "Au (∥ b)", "relative_intensity": 0, "raman_active": false, "kinetic_energy": "Sr 75%, Mo 15%"}, {"frequency_cm-1": 153, "symmetry": "Bu (⊥ b)", "relative_intensity": 1, "raman_active": false, "kinetic_energy": "Sr 88%"}, {"frequency_cm-1": 153, "symmetry": "Ag", "relative_intensity": null, "raman_active": true, "kinetic_energy": "Sr 90%"}, {"frequency_cm-1": 156, "symmetry": "Ag", "relative_intensity": null, "raman_active": true, "kinetic_energy": "Sr 74%, N 20%"}, {"frequency_cm-1": 160, "symmetry": "Bu (⊥ b)", "relative_intensity": 4, "raman_active": false, "kinetic_energy": "Sr 72%, Mo 16%"}, {"frequency_cm-1": 164, "symmetry": "Ag", "relative_intensity": null, "raman_active": true, "kinetic_energy": "Sr 77%, N 16%"}, {"frequency_cm-1": 165, "symmetry": "Bu (⊥ b)", "relative_intensity": 18, "raman_active": false, "kinetic_energy": "Sr 47%, N 33%, Mo 19%"}, {"frequency_cm-1": 165, "symmetry": "Bg", "relative_intensity": null, "raman_active": true, "kinetic_energy": "Sr 63%, Mo 20%, N 18%"}, {"frequency_cm-1": 169, "symmetry": "Au (∥ b)", "relative_intensity": 13, "raman_active": false, "kinetic_energy": "N 39%, Sr 38%, Mo 23%"}, {"frequency_cm-1": 170, "symmetry": "Bg", "relative_intensity": null, "raman_active": true, "kinetic_energy": "Sr 57%, N 29%"}, {"frequency_cm-1": 172, "symmetry": "Bu (⊥ b)", "relative_intensity": 1, "raman_active": false, "kinetic_energy": "N 42%, Sr 36%, Mo 22%"}, {"frequency_cm-1": 172, "symmetry": "Au (∥ b)", "relative_intensity": 0, "raman_active": false, "kinetic_energy": "Sr 78%, N 16%"}, {"frequency_cm-1": 174, "symmetry": "Bg", "relative_intensity": null, "raman_active": true, "kinetic_energy": "Sr 39%, Mo 33%, N 29%"}, {"frequency_cm-1": 174, "symmetry": "Au (∥ b)", "relative_intensity": 0, "raman_active": false, "kinetic_energy": "Sr 93%"}, {"frequency_cm-1": 175, "symmetry": "Ag", "relative_intensity": null, "raman_active": true, "kinetic_energy": "Sr 70%, N 18%"}, {"frequency_cm-1": 181, "symmetry": "Bu (⊥ b)", "relative_intensity": 0, "raman_active": false, "kinetic_energy": "N 44%, Sr 39%, Mo 17%"}, {"frequency_cm-1": 185, "symmetry": "Ag", "relative_intensity": null, "raman_active": true, "kinetic_energy": "Sr 42%, N 36%, Mo 23%"}, {"frequency_cm-1": 187, "symmetry": "Bg", "relative_intensity": null, "raman_active": true, "kinetic_energy": "Sr 46%, N 42%"}, {"frequency_cm-1": 187, "symmetry": "Bu (⊥ b)", "relative_intensity": 19, "raman_active": false, "kinetic_energy": "Mo 37%, Sr 34%, N 29%", "motion": "shifts MoN₄ groups"}, {"frequency_cm-1": 190, "symmetry": "Au (∥ b)", "relative_intensity": 0, "raman_active": false, "kinetic_energy": "Sr 37%, N 37%, Mo 27%"}, {"frequency_cm-1": 190, "symmetry": "Bu (⊥ b)", "relative_intensity": 13, "raman_active": false, "kinetic_energy": "Sr 42%, Mo 34%, N 24%"}, {"frequency_cm-1": 193, "symmetry": "Ag", "relative_intensity": null, "raman_active": true, "kinetic_energy": "Sr 40%, N 36%, Mo 24%"}, {"frequency_cm-1": 196, "symmetry": "Bg", "relative_intensity": null, "raman_active": true, "kinetic_energy": "Sr 63%, Mo 26%"}, {"frequency_cm-1": 200, "symmetry": "Au (∥ b)", "relative_intensity": 0, "raman_active": false, "kinetic_energy": "N 39%, Mo 33%, Sr 27%"}, {"frequency_cm-1": 202, "symmetry": "Bg", "relative_intensity": null, "raman_active": true, "kinetic_energy": "Mo 49%, N 28%, Sr 24%", "motion": "shifts MoN₄ groups"}, {"frequency_cm-1": 202, "symmetry": "Au (∥ b)", "relative_intensity": 17, "raman_active": false, "kinetic_energy": "Sr 52%, Mo 30%, N 18%"}, {"frequency_cm-1": 202, "symmetry": "Ag", "relative_intensity": null, "raman_active": true, "kinetic_energy": "Mo 41%, Sr 37%, N 22%", "motion": "shifts MoN₄ groups"}, {"frequency_cm-1": 206, "symmetry": "Ag", "relative_intensity": null, "raman_active": true, "kinetic_energy": "N 52%, Sr 29%, Mo 19%"}, {"frequency_cm-1": 213, "symmetry": "Bg", "relative_intensity": null, "raman_active": true, "kinetic_energy": "N 49%, Mo 30%, Sr 21%"}, {"frequency_cm-1": 216, "symmetry": "Bu (⊥ b)", "relative_intensity": 3, "raman_active": false, "kinetic_energy": "Sr 46%, N 30%, Mo 24%"}, {"frequency_cm-1": 220, "symmetry": "Bg", "relative_intensity": null, "raman_active": true, "kinetic_energy": "N 64%, Sr 23%", "motion": "turns MoN₄ groups"}, {"frequency_cm-1": 222, "symmetry": "Au (∥ b)", "relative_intensity": 0, "raman_active": false, "kinetic_energy": "N 59%, Sr 30%"}, {"frequency_cm-1": 226, "symmetry": "Bu (⊥ b)", "relative_intensity": 5, "raman_active": false, "kinetic_energy": "N 64%, Sr 21%, Mo 15%", "motion": "turns MoN₄ groups"}, {"frequency_cm-1": 231, "symmetry": "Au (∥ b)", "relative_intensity": 0, "raman_active": false, "kinetic_energy": "N 62%, Sr 21%, Mo 17%", "motion": "turns MoN₄ groups"}, {"frequency_cm-1": 242, "symmetry": "Au (∥ b)", "relative_intensity": 0, "raman_active": false, "kinetic_energy": "N 86%", "motion": "turns MoN₄ groups"}, {"frequency_cm-1": 248, "symmetry": "Ag", "relative_intensity": null, "raman_active": true, "kinetic_energy": "N 66%, Sr 19%", "motion": "turns MoN₄ groups"}, {"frequency_cm-1": 252, "symmetry": "Au (∥ b)", "relative_intensity": 4, "raman_active": false, "kinetic_energy": "N 70%, Sr 23%", "motion": "turns MoN₄ groups"}, {"frequency_cm-1": 253, "symmetry": "Bu (⊥ b)", "relative_intensity": 1, "raman_active": false, "kinetic_energy": "N 84%", "motion": "turns MoN₄ groups"}, {"frequency_cm-1": 254, "symmetry": "Bg", "relative_intensity": null, "raman_active": true, "kinetic_energy": "N 75%, Sr 15%", "motion": "turns MoN₄ groups"}, {"frequency_cm-1": 256, "symmetry": "Ag", "relative_intensity": null, "raman_active": true, "kinetic_energy": "N 77%, Sr 19%", "motion": "turns MoN₄ groups"}, {"frequency_cm-1": 270, "symmetry": "Bg", "relative_intensity": null, "raman_active": true, "kinetic_energy": "N 84%", "motion": "turns MoN₄ groups"}, {"frequency_cm-1": 273, "symmetry": "Bu (⊥ b)", "relative_intensity": 0, "raman_active": false, "kinetic_energy": "N 85%", "motion": "turns MoN₄ groups"}, {"frequency_cm-1": 281, "symmetry": "Ag", "relative_intensity": null, "raman_active": true, "kinetic_energy": "N 91%", "motion": "turns MoN₄ groups"}, {"frequency_cm-1": 294, "symmetry": "Bu (⊥ b)", "relative_intensity": 2, "raman_active": false, "kinetic_energy": "N 78%", "motion": "turns MoN₄ groups"}, {"frequency_cm-1": 301, "symmetry": "Bg", "relative_intensity": null, "raman_active": true, "kinetic_energy": "N 84%", "motion": "turns MoN₄ groups"}, {"frequency_cm-1": 353, "symmetry": "Bg", "relative_intensity": null, "raman_active": true, "kinetic_energy": "N 90%", "motion": "bends MoN₄ groups"}, {"frequency_cm-1": 355, "symmetry": "Bu (⊥ b)", "relative_intensity": 2, "raman_active": false, "kinetic_energy": "N 85%", "motion": "bends MoN₄ groups"}, {"frequency_cm-1": 364, "symmetry": "Ag", "relative_intensity": null, "raman_active": true, "kinetic_energy": "N 87%", "motion": "bends MoN₄ groups"}, {"frequency_cm-1": 364, "symmetry": "Au (∥ b)", "relative_intensity": 1, "raman_active": false, "kinetic_energy": "N 85%", "motion": "bends MoN₄ groups"}, {"frequency_cm-1": 369, "symmetry": "Au (∥ b)", "relative_intensity": 0, "raman_active": false, "kinetic_energy": "N 93%", "motion": "bends MoN₄ groups"}, {"frequency_cm-1": 369, "symmetry": "Bu (⊥ b)", "relative_intensity": 0, "raman_active": false, "kinetic_energy": "N 89%", "motion": "bends MoN₄ groups"}, {"frequency_cm-1": 373, "symmetry": "Bg", "relative_intensity": null, "raman_active": true, "kinetic_energy": "N 92%", "motion": "bends MoN₄ groups"}, {"frequency_cm-1": 377, "symmetry": "Bu (⊥ b)", "relative_intensity": 3, "raman_active": false, "kinetic_energy": "N 89%", "motion": "bends MoN₄ groups"}, {"frequency_cm-1": 379, "symmetry": "Ag", "relative_intensity": null, "raman_active": true, "kinetic_energy": "N 81%, Mo 18%", "motion": "bends MoN₄ groups"}, {"frequency_cm-1": 382, "symmetry": "Ag", "relative_intensity": null, "raman_active": true, "kinetic_energy": "N 96%", "motion": "bends MoN₄ groups"}, {"frequency_cm-1": 382, "symmetry": "Bu (⊥ b)", "relative_intensity": 15, "raman_active": false, "kinetic_energy": "N 82%, Mo 17%", "motion": "bends MoN₄ groups"}, {"frequency_cm-1": 384, "symmetry": "Au (∥ b)", "relative_intensity": 0, "raman_active": false, "kinetic_energy": "N 90%", "motion": "bends MoN₄ groups"}, {"frequency_cm-1": 387, "symmetry": "Ag", "relative_intensity": null, "raman_active": true, "kinetic_energy": "N 88%", "motion": "bends MoN₄ groups"}, {"frequency_cm-1": 388, "symmetry": "Bg", "relative_intensity": null, "raman_active": true, "kinetic_energy": "N 91%", "motion": "bends MoN₄ groups"}, {"frequency_cm-1": 395, "symmetry": "Au (∥ b)", "relative_intensity": 0, "raman_active": false, "kinetic_energy": "N 89%", "motion": "bends MoN₄ groups"}, {"frequency_cm-1": 395, "symmetry": "Ag", "relative_intensity": null, "raman_active": true, "kinetic_energy": "N 91%", "motion": "bends MoN₄ groups"}, {"frequency_cm-1": 397, "symmetry": "Bu (⊥ b)", "relative_intensity": 7, "raman_active": false, "kinetic_energy": "N 85%", "motion": "bends MoN₄ groups"}, {"frequency_cm-1": 400, "symmetry": "Bg", "relative_intensity": null, "raman_active": true, "kinetic_energy": "N 90%", "motion": "bends MoN₄ groups"}, {"frequency_cm-1": 409, "symmetry": "Bg", "relative_intensity": null, "raman_active": true, "kinetic_energy": "N 86%", "motion": "bends MoN₄ groups"}, {"frequency_cm-1": 412, "symmetry": "Au (∥ b)", "relative_intensity": 2, "raman_active": false, "kinetic_energy": "N 89%", "motion": "bends MoN₄ groups"}, {"frequency_cm-1": 417, "symmetry": "Au (∥ b)", "relative_intensity": 1, "raman_active": false, "kinetic_energy": "N 93%", "motion": "bends MoN₄ groups"}, {"frequency_cm-1": 418, "symmetry": "Ag", "relative_intensity": null, "raman_active": true, "kinetic_energy": "N 98%", "motion": "bends MoN₄ groups"}, {"frequency_cm-1": 424, "symmetry": "Bu (⊥ b)", "relative_intensity": 3, "raman_active": false, "kinetic_energy": "N 96%", "motion": "bends MoN₄ groups"}, {"frequency_cm-1": 430, "symmetry": "Bg", "relative_intensity": null, "raman_active": true, "kinetic_energy": "N 86%", "motion": "bends MoN₄ groups"}, {"frequency_cm-1": 435, "symmetry": "Au (∥ b)", "relative_intensity": 17, "raman_active": false, "kinetic_energy": "N 91%", "motion": "bends MoN₄ groups"}, {"frequency_cm-1": 440, "symmetry": "Ag", "relative_intensity": null, "raman_active": true, "kinetic_energy": "N 96%", "motion": "bends MoN₄ groups"}, {"frequency_cm-1": 445, "symmetry": "Bg", "relative_intensity": null, "raman_active": true, "kinetic_energy": "N 95%", "motion": "bends MoN₄ groups"}, {"frequency_cm-1": 454, "symmetry": "Bu (⊥ b)", "relative_intensity": 6, "raman_active": false, "kinetic_energy": "N 89%", "motion": "bends MoN₄ groups"}, {"frequency_cm-1": 457, "symmetry": "Ag", "relative_intensity": null, "raman_active": true, "kinetic_energy": "N 93%", "motion": "bends MoN₄ groups"}, {"frequency_cm-1": 458, "symmetry": "Au (∥ b)", "relative_intensity": 0, "raman_active": false, "kinetic_energy": "N 96%", "motion": "bends MoN₄ groups"}, {"frequency_cm-1": 674, "symmetry": "Bu (⊥ b)", "relative_intensity": 60, "raman_active": false, "kinetic_energy": "N 81%, Mo 19%", "motion": "stretches Mo–N antisymmetrically"}, {"frequency_cm-1": 692, "symmetry": "Ag", "relative_intensity": null, "raman_active": true, "kinetic_energy": "N 82%, Mo 18%", "motion": "stretches Mo–N antisymmetrically"}, {"frequency_cm-1": 697, "symmetry": "Bg", "relative_intensity": null, "raman_active": true, "kinetic_energy": "N 82%, Mo 18%", "motion": "stretches Mo–N antisymmetrically"}, {"frequency_cm-1": 705, "symmetry": "Au (∥ b)", "relative_intensity": 98, "raman_active": false, "kinetic_energy": "N 83%, Mo 17%", "motion": "stretches Mo–N antisymmetrically"}, {"frequency_cm-1": 706, "symmetry": "Bg", "relative_intensity": null, "raman_active": true, "kinetic_energy": "N 83%, Mo 17%", "motion": "stretches Mo–N antisymmetrically"}, {"frequency_cm-1": 707, "symmetry": "Bu (⊥ b)", "relative_intensity": 100, "raman_active": false, "kinetic_energy": "N 83%, Mo 16%", "motion": "stretches Mo–N antisymmetrically"}, {"frequency_cm-1": 714, "symmetry": "Au (∥ b)", "relative_intensity": 11, "raman_active": false, "kinetic_energy": "N 84%, Mo 16%", "motion": "stretches Mo–N antisymmetrically"}, {"frequency_cm-1": 715, "symmetry": "Bg", "relative_intensity": null, "raman_active": true, "kinetic_energy": "N 84%, Mo 16%", "motion": "stretches Mo–N antisymmetrically"}, {"frequency_cm-1": 721, "symmetry": "Ag", "relative_intensity": null, "raman_active": true, "kinetic_energy": "N 84%, Mo 16%", "motion": "stretches Mo–N antisymmetrically"}, {"frequency_cm-1": 725, "symmetry": "Bu (⊥ b)", "relative_intensity": 94, "raman_active": false, "kinetic_energy": "N 84%, Mo 16%", "motion": "stretches Mo–N antisymmetrically"}, {"frequency_cm-1": 735, "symmetry": "Bu (⊥ b)", "relative_intensity": 17, "raman_active": false, "kinetic_energy": "N 83%, Mo 16%", "motion": "stretches Mo–N antisymmetrically"}, {"frequency_cm-1": 742, "symmetry": "Au (∥ b)", "relative_intensity": 23, "raman_active": false, "kinetic_energy": "N 84%, Mo 16%", "motion": "stretches Mo–N antisymmetrically"}, {"frequency_cm-1": 746, "symmetry": "Ag", "relative_intensity": null, "raman_active": true, "kinetic_energy": "N 84%, Mo 16%", "motion": "stretches Mo–N antisymmetrically"}, {"frequency_cm-1": 763, "symmetry": "Au (∥ b)", "relative_intensity": 19, "raman_active": false, "kinetic_energy": "N 85%", "motion": "stretches Mo–N antisymmetrically"}, {"frequency_cm-1": 764, "symmetry": "Ag", "relative_intensity": null, "raman_active": true, "kinetic_energy": "N 85%", "motion": "stretches Mo–N antisymmetrically"}, {"frequency_cm-1": 766, "symmetry": "Bg", "relative_intensity": null, "raman_active": true, "kinetic_energy": "N 84%, Mo 16%", "motion": "stretches Mo–N antisymmetrically"}, {"frequency_cm-1": 771, "symmetry": "Bu (⊥ b)", "relative_intensity": 6, "raman_active": false, "kinetic_energy": "N 85%, Mo 15%", "motion": "stretches Mo–N antisymmetrically"}, {"frequency_cm-1": 778, "symmetry": "Bg", "relative_intensity": null, "raman_active": true, "kinetic_energy": "N 85%", "motion": "stretches Mo–N antisymmetrically"}, {"frequency_cm-1": 867, "symmetry": "Ag", "relative_intensity": null, "raman_active": true, "kinetic_energy": "N 100%", "motion": "stretches Mo–N symmetrically"}, {"frequency_cm-1": 867, "symmetry": "Bu (⊥ b)", "relative_intensity": 1, "raman_active": false, "kinetic_energy": "N 100%", "motion": "stretches Mo–N symmetrically"}, {"frequency_cm-1": 868, "symmetry": "Au (∥ b)", "relative_intensity": 1, "raman_active": false, "kinetic_energy": "N 99%", "motion": "stretches Mo–N symmetrically"}, {"frequency_cm-1": 869, "symmetry": "Au (∥ b)", "relative_intensity": 1, "raman_active": false, "kinetic_energy": "N 99%", "motion": "stretches Mo–N symmetrically"}, {"frequency_cm-1": 870, "symmetry": "Bg", "relative_intensity": null, "raman_active": true, "kinetic_energy": "N 99%", "motion": "stretches Mo–N symmetrically"}, {"frequency_cm-1": 870, "symmetry": "Ag", "relative_intensity": null, "raman_active": true, "kinetic_energy": "N 99%", "motion": "stretches Mo–N symmetrically"}]}, "ground_state": {"method": "r²SCAN", "program": "dft", "energy_above_hull_meV_per_atom": 0, "magnetic_order": "none"}, "notes_on_the_results": {"notes": ["The second strongest line, at 705 cm⁻¹, is 98% as strong as the strongest, so a small error could make them change places.", "The Born charges, as means over directions and each element's atoms, are 2.38 for Sr, 2.88 for Mo and −2.51 for N. A line's dipole needn't follow from the mean Born charges, since their principal values run from 1.42 to 3.02 for Sr, from 2.27 to 3.42 for Mo and from −4.51 to −1.32 for N."]}, "run_times": {"this_property": ["r²SCAN DFPT Γ-point phonons, permittivity and Born charges with their ground state (48 atoms, 24 k-points, further k-points of its own for the field's response): 12 s on one H100 GPU."]}}